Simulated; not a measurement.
{"material": "amorphous La₂O₃", "defect": "interstitial F", "method": "These results are calculated by density functional theory, in the hybrid HSE06 unless a key names another functional. The film is modelled by 6 periodic cells, with no surface, which were chosen from 9 for a low energy and a wide gap. First the learned potential PET-MAD-S 1.6 quenched them from the melt at about 400 K/ps, with springs to keep hot anions from pairing. r²SCAN then aged each by keeping whichever of over 100 local disturbances lowered it, and r²SCAN+rVV10 relaxed it to zero stress. Plain r²SCAN then relaxed its atoms once more. Each site is a random hollow of a cell. The film only relaxes about the defect, and isn't melted or annealed with it, so an impurity that was there during growth may be bonded otherwise. The search can move the defect by a bond or more, and to another place at each charge. Our plane-wave PAW DFT code relaxed each charge at fixed volume and spin, first in r²SCAN (500 eV) from distorted starts and from the neighbouring charges' structures, and then in HSE06 (450 eV) from the best of those, at Γ. Spin–orbit coupling and zero-point motion are left out. Charged cells have Kumagai and Oba's correction, and vertical levels that of Gake et al., both in our own code, with the film's dielectric constants from perturbation theory in r²SCAN, at Γ in one to three of its cells.", "known_error": "In our tests, mostly on vacancies, H and main-group guests in oxides and nitrides, a site's thermodynamic level in HSE06 moved by 0.05 eV in VASP at the same structures (root mean square), by 0.2 in a cell four times as large, and by 0.2 with 60% more starts, which moved a mean of six sites by 0.1. Most hardly moved, and a few by 1 eV or more. Those starts moved HSE06's vertical levels by 0.4 eV, and formation energies in both HSE06 and r²SCAN by 0.2, apart from two sites in Si₃N₄. Where we compared them, HSE06's gaps of such cells lay from about 1.5 eV under measured ones (SiO₂ and AlN) to about 1 over (Nb₂O₅), so whether a level near an edge is in a real film's gap isn't settled.", "check_against_measurements": "In HSE06, eleven vertical levels in amorphous oxides were 0.9 eV from measured absorption, photoemission and detrapping energies (root mean square), which misses our bar of 0.6, though an absorption also has the attraction that these leave out. The error in a change was 1.2 eV, against 2.1 for predicting none. HSE06's thermodynamic levels in two silicate glasses failed against redox potentials in melts: under 80% of pairs were in order, and changes were worse than predicting none. A melt compensates each charge and these cells don't, and the errors follow the defect's charge, by about 1 eV for each unit.", "definitions": "A level is the Fermi level at which two relaxed charges are equal in energy, whatever barrier lies between them. A vertical level keeps the atoms of its first charge, and has no attraction between electron and hole. Each method's edges are its own highest filled and lowest empty levels of the same cell with nothing added. They can be tail states, and they and the film's own traps can lie on the miscoordinated atoms that a fast quench leaves. U is the level at which a charge gains an electron less that at which it loses one. It is given only at sites where every carrier is on or beside the defect, so its mean needn't be the difference of the mean levels. A carrier counts as spread if under about half of it lies in a sphere of 15 atoms' volume. So small a cell can't hold a shallow, hydrogen-like state. A state with no unpaired electron is spin-restricted. Each method has its own state of each charge, which is the lowest that it found, except that one with a spread carrier has to be 0.7 eV lower to count, and one with a carrier trapped elsewhere 0.5 eV. Charges that weren't tried can be lower, as the film itself can trap further carriers. A bond is any contact within 0.45 Å of the covalent radii's sum that no third atom bridges at over 80°. Formation energies have the Fermi level at the method's own valence edge, and exchange atoms with F₂ molecules. They leave out what the glass itself gained, where undoing the defect shows a gain. An atom's spin or share is that in its Voronoi cell.", "charges_tried": ["0", "−1"], "site": "2 of 6", "place_angstrom": [9.22, 2.17, 6.96], "the_host_cells_atoms_by_number_of_bonds_in_r2scan": {"La": {"5": 3, "6": 22, "7": 17}, "O": {"3": 2, "4": 45, "5": 16}}, "structure_before_relaxing_made_from_the_r2scan_host": {"lattice_angstrom": [[12.335, 0.01, 0.877], [-0.002, 11.913, -0.196], [0.878, -0.191, 12.396]], "positions_angstrom": {"La1": [11.72, 5.11, 2.46], "La2": [-0.55, 11.29, 6.89], "La3": [0.9, 1.71, 1.1], "La4": [11.91, 8.24, 10.0], "La5": [2.47, 1.95, 6.88], "La6": [9.35, 4.81, 5.57], "La7": [5.28, 7.83, 4.28], "La8": [2.35, 6.82, 10.93], "La9": [1.89, 8.21, 2.51], "La10": [5.73, 7.85, 12.79], "La11": [8.53, 6.84, 8.87], "La12": [2.26, 8.27, 6.53], "La13": [7.99, 1.18, 5.45], "La14": [11.58, 1.24, 11.37], "La15": [8.39, 9.95, 6.96], "La16": [6.01, 4.24, 5.28], "La17": [12.45, 4.73, 8.74], "La18": [10.78, 10.87, 4.15], "La19": [6.68, 4.96, 1.93], "La20": [8.9, 7.6, 3.57], "La21": [12.09, 2.6, 5.4], "La22": [7.6, 1.67, 12.26], "La23": [9.28, 2.29, 2.24], "La24": [8.81, 10.61, 10.52], "La25": [4.78, 1.64, 3.23], "La26": [5.71, 0.94, 9.25], "La27": [4.99, 11.0, 5.89], "La28": [4.18, 5.23, 8.03], "La29": [11.47, 10.15, 0.89], "La30": [1.86, 11.37, 3.78], "La31": [7.36, 10.86, 2.18], "La32": [6.46, 4.61, 10.71], "La33": [4.02, 11.33, 0.02], "La34": [5.31, 8.68, 8.92], "La35": [8.42, 8.11, 0.33], "La36": [2.36, 10.85, 9.66], "La37": [3.16, 4.82, 1.18], "La38": [2.68, 2.66, 10.33], "La39": [10.42, 4.86, 11.69], "La40": [9.26, 2.66, 8.71], "La41": [11.43, 7.8, 6.16], "La42": [2.6, 4.99, 4.57], "O43": [13.7, 0.99, 9.83], "O44": [10.68, 9.62, 11.58], "O45": [9.04, 0.3, 3.48], "O46": [5.75, 0.48, 1.49], "O47": [4.12, 3.51, 6.28], "O48": [9.9, 0.02, 6.37], "O49": [3.83, 12.54, 10.68], "O50": [4.22, 10.81, 8.15], "O51": [10.41, 9.34, 8.23], "O52": [6.82, 8.51, 2.63], "O53": [7.16, 2.91, 3.63], "O54": [9.44, 6.22, 1.58], "O55": [1.07, 9.84, 7.94], "O56": [4.53, 5.93, 11.65], "O57": [6.68, -0.18, 10.95], "O58": [13.6, 3.72, 6.82], "O59": [6.92, 11.98, 7.09], "O60": [12.28, 0.83, 3.84], "O61": [8.77, 4.7, 9.81], "O62": [4.46, 9.42, 14.0], "O63": [2.85, 0.79, 2.04], "O64": [1.49, 7.08, 4.57], "O65": [8.97, 3.46, 13.06], "O66": [13.6, 8.9, 11.7], "O67": [9.36, 6.72, 6.78], "O68": [0.82, 0.82, 5.74], "O69": [2.44, 3.52, 12.39], "O70": [7.61, 9.08, 9.07], "O71": [3.99, 6.8, 2.36], "O72": [4.2, 6.32, 5.82], "O73": [7.81, 3.28, 6.62], "O74": [9.55, 9.46, 2.18], "O75": [2.21, 4.11, 8.59], "O76": [9.97, 7.04, 10.69], "O77": [10.15, 0.45, 9.63], "O78": [0.04, 12.14, -0.8], "O79": [4.74, 3.26, 9.47], "O80": [6.17, 6.3, 8.95], "O81": [8.75, 0.69, 0.34], "O82": [6.63, 6.41, 0.06], "O83": [4.5, 4.07, 3.35], "O84": [7.11, 6.02, 4.21], "O85": [11.06, 3.02, 0.91], "O86": [7.36, 2.37, 10.06], "O87": [0.24, 6.95, 7.19], "O88": [5.2, 3.7, 0.49], "O89": [6.73, 9.67, 0.01], "O90": [1.15, 6.62, 0.94], "O91": [3.41, 9.48, 4.81], "O92": [10.41, 3.51, 3.92], "O93": [3.61, 9.33, -1.38], "O94": [6.29, -0.03, 4.3], "O95": [11.18, 3.22, 10.17], "O96": [3.25, 7.37, 8.6], "O97": [12.62, 5.98, 11.01], "O98": [12.51, -1.95, 6.03], "O99": [9.59, 9.13, 5.15], "O100": [1.11, 3.88, 2.87], "O101": [6.24, 9.04, 6.2], "O102": [10.73, 3.74, 7.1], "O103": [12.7, 9.93, 2.89], "O104": [10.87, 6.38, 4.28], "O105": [3.54, 0.73, 5.07], "F106": [9.22, 2.17, 6.96]}}, "gap_in_hse06_ev": 4.82, "gap_in_r2scan_ev": 3.8, "levels": [{"charges": "0/−1", "above_valence_edge_in_hse06_ev": 0.63, "below_conduction_edge_in_hse06_ev": 4.2, "above_valence_edge_in_r2scan_ev": 0.0, "notes_on_hse06": ["Here the spin changes on the atoms beside the F, and hardly on the F itself."]}], "vertical_levels": [{"from_charge": "0", "to_charge": "−1", "above_valence_edge_in_hse06_ev": 2.48, "below_conduction_edge_in_hse06_ev": 2.34}], "states_in_hse06": [{"charge": "0", "unpaired_electrons": 1, "carriers": "on or beside the defect", "lowest_of_the_charges_tried_at_fermi_levels": "below 0.63 eV", "formation_energy_in_hse06_ev": -1.85, "formation_energy_in_r2scan_ev": -2.15, "bonds_of_the_added_F": "La at 2.47, La at 2.48, La at 2.58, La at 2.91 Å", "atoms_with_most_spin": [{"atom": "O48", "spin": 0.72, "from_the_added_atom_angstrom": 2.3, "bonds": "La at 2.39, La at 2.41, La at 2.56, La at 2.62 Å"}, {"atom": "O99", "spin": 0.22, "from_the_added_atom_angstrom": 4.6, "bonds": "La at 2.32, La at 2.33, La at 2.34, La at 2.49 Å"}], "other_minima": [{"uncorrected_energy_over_this_in_hse06_ev": -0.28, "unpaired_electrons": 1, "carriers": "some trapped elsewhere in the film"}], "unpaired_electrons_tried_in_either_method": [1], "starts": {"HSE06": 2, "r²SCAN": 21}, "largest_force_ev_per_angstrom": 0.036, "relaxed_positions_of_atoms_that_moved_over_0.15_angstrom": {"La8": [2.29, 6.66, 10.81], "La15": [8.26, 9.62, 6.92], "La17": [12.53, 4.8, 8.88], "La18": [10.82, 10.81, 3.96], "La29": [11.56, 10.06, 0.8], "O43": [13.85, 1.14, 9.89], "O48": [9.75, -0.63, 6.26], "O52": [6.88, 8.64, 2.79], "O58": [13.62, 3.69, 7.01], "O67": [9.13, 6.99, 6.7], "O69": [2.54, 3.34, 12.47], "O75": [2.31, 4.58, 9.07], "O85": [11.12, 2.97, 1.1], "O97": [12.45, 6.06, 11.03], "O101": [6.09, 8.94, 6.25], "O102": [10.74, 4.22, 7.29], "F106": [10.21, 1.58, 6.76]}}, {"charge": "−1", "unpaired_electrons": 0, "lowest_of_the_charges_tried_at_fermi_levels": "above 0.63 eV", "formation_energy_in_hse06_ev": -1.22, "formation_energy_in_r2scan_ev": -2.15, "correction_included_in_hse06_ev": -0.01, "bonds_of_the_added_F": "La at 2.39, La at 2.48, La at 2.65, La at 2.78 Å", "other_minima": [{"uncorrected_energy_over_this_in_hse06_ev": 0.31, "unpaired_electrons": 0}], "unpaired_electrons_tried_in_either_method": [0], "starts": {"HSE06": 2, "r²SCAN": 14}, "largest_force_ev_per_angstrom": 0.029, "relaxed_positions_of_atoms_that_moved_over_0.15_angstrom": {"La2": [-0.69, 11.25, 6.77], "La3": [0.92, 1.56, 0.97], "La6": [9.38, 4.85, 5.74], "La8": [2.3, 6.7, 10.79], "La11": [8.59, 6.7, 8.78], "La15": [8.39, 9.65, 6.79], "La17": [12.49, 4.86, 8.92], "La21": [12.15, 2.58, 5.24], "La39": [10.31, 4.96, 11.75], "La40": [9.27, 2.87, 8.84], "O43": [13.87, 1.19, 9.84], "O47": [3.97, 3.56, 6.32], "O48": [9.74, -0.38, 6.32], "O51": [10.46, 9.21, 8.1], "O52": [6.87, 8.65, 2.83], "O58": [13.43, 3.7, 6.95], "O61": [8.62, 4.73, 10.09], "O67": [8.91, 7.01, 6.49], "O69": [2.49, 3.37, 12.42], "O73": [7.69, 3.42, 6.65], "O75": [2.33, 4.68, 9.08], "O82": [6.61, 6.45, 0.2], "O85": [11.11, 2.89, 1.03], "O96": [3.35, 7.49, 8.52], "O97": [12.45, 6.09, 11.03], "O99": [9.75, 9.02, 4.99], "O102": [10.35, 4.89, 7.8], "F106": [10.2, 2.34, 6.61]}}]}